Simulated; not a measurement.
{"formula": "Sm4N2S3", "space_group": "C2/m", "property": "refractive index and optical absorption", "method": {"name": "r²SCAN by independent particles, moved to HSE06's gap, without excitons, local fields, phonons or spin–orbit coupling", "program": "our DFT code"}, "notes": ["The 4f electrons of Sm are held in the core, so every transition from or to them is missing, and the real crystal can absorb light below these onsets.", "The onsets share the error of HSE06's gap. In our tests on six semiconductors with 4f electrons in the core, HSE06's gap was narrower than the measured one, mostly an edge of absorption, by 0.35 eV on average and by up to 0.6.", "Coordinates of k are in the reciprocal axes of the conventional cell.", "The remaining notes are on the crystal's structure and ground state.", "Sm is calculated as trivalent, with its 4f electrons held in the core, so their moment and levels are left out. Its PAW file is pslibrary's, regenerated with an added f projector that was set by agreement with VASP.", "The gap in r²SCAN is typically 20 to 30% too narrow, by our tests."], "caution": "The crystal's structure or ground state is in some doubt; see the notes after the results.", "values": {"refractive_index_at_long_wavelengths": 2.43, "electronic_permittivity": 5.92, "refractive_index_at_589_nm": 2.59, "refractive_index_at_589_nm_by_polarisation": {"at 51° from c": 2.56, "at 12° from a": 2.6, "along b": 2.62}, "birefringence_at_long_wavelengths": 0.045, "birefringence_at_589_nm": 0.05, "abbe_number": null, "onset_of_direct_absorption_at_1_per_μm_eV": 3.04, "onset_above_band_gap_eV": 0.92, "onset_of_direct_absorption_at_10_per_μm_eV": 3.47, "direct_absorption_at_589_nm_per_μm": 0, "efficiency_of_an_ideal_solar_cell_0.5_μm_thick_by_direct_absorption_percent": 6.7}, "structure": {"cell": {"a": 13.246, "b": 3.927, "c": 10.137, "beta": 128.82}, "sites": [["Sm", "4i", 0.2439, 0, 0.3529], ["Sm", "4i", 0.4367, 0, 0.1441], ["N", "4i", 0.3543, 0, 0.6397], ["S", "2a", 0, 0, 0], ["S", "4i", 0.1698, 0, 0.781]], "relaxed_in": "r²SCAN", "starting_structure": "a measured one from the Crystallography Open Database"}, "ground_state": {"method": "r²SCAN", "program": "our DFT code", "energy_above_hull_meV_per_atom": 0, "magnetic_order_without_4f_moments": "none"}, "notes_on_the_results": {"notes": ["Every transition is moved up by 0.56 eV, which makes the least direct gap 2.16 eV, as in HSE06. The band gap in HSE06 is 2.12 eV, and without phonons nothing is absorbed between the two.", "The transition across r²SCAN's least direct gap, at the zone-boundary point k = (1, 0, −0.5), is weak: its Kane energy 2|p|²/m is 0.15 eV, as a mean over polarisations. The first transition at that point whose mean Kane energy is 1 eV or more lies 1.55 eV higher.", "Direct absorption that is under 1 per μm, but can still matter in a thick piece, begins at the least direct gap of 2.16 eV.", "Some polarisation reaches 1 per μm at 3.02 eV, and at 3.37 eV all of them do, a spread of 0.35 eV. The first polarisation lies at 24° from c and the last at 59° from c, 83° apart.", "Up to 9 eV, the mean ε₂, smoothed, has peaks of 8.1 at 5.6 eV, 7.3 at 6.4 eV and 7.4 at 7.9 eV.", "The mean index rises by 0.1356 from 656 to 486 nm, for an Abbe number of 11.8, which doesn't count, since the crystal absorbs at or near those wavelengths.", "Sunlight (AM1.5G) offers 12.1 mA/cm² above the band gap of 2.12 eV, of which a film 500 nm thick on a mirror, with no reflection at its front, absorbs 4.1. With only the radiative loss of a perfect absorber with that gap, a film's efficiency would be 6.7%.", "The remaining notes are on the crystal's structure and ground state.", "Learned potentials relaxed some other structures of this formula and put them higher, and DFT didn't calculate them, so one may still be lower."], "on_the_method": {"known_error": "We have no test with 4f electrons held in the core, and in our tests on 54 other crystals with direct gaps over 1.2 eV, it missed the refractive index measured below the gap by 3% on average."}}, "run_times": {"this_property": ["Our DFT code, HSE06 single point with band energies (9 atoms, 60 k-points, bands at 3 k-points): 1.8 min on 16 vCPUs (AMD EPYC).", "Our DFT code, r²SCAN single point with independent-particle optics, 2 runs (9 atoms, 108 k-points): 17 s (1 k-point for the optics, 36 empty bands) and 2.3 min (59 empty bands) on 4 vCPUs (AMD EPYC).", "Together these used 40 vCPU-minutes."]}}